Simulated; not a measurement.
{"formula": "Zr4PtCu", "space_group": "P4/mmm", "property": "orbital make-up of the electronic states", "method": {"name": "r²SCAN, with Löwdin's projections of the states", "program": "our DFT code", "known_error": "In our tests on 61 crystals, our DFT code and VASP agreed within 0.05 eV on a centre and 1 point on a share nine times in ten, but another choice of orbitals often changes a share by 10 to 60% of itself, and typically moves a centre by 0.1 eV, or by 0.3 for an early metal's d and 0.7 for a metal's p."}, "notes": ["Our DFT code projects the states on free atoms' orbitals, made orthogonal by Löwdin's method, and our own script averages over energy, so counts and shares are approximate.", "A shell's centre is the mean energy of the middle 80% of its filled states, over all its element's atoms, and its marks are the means around their 10% and 90% points. Its count includes its share of the bonds, so a formally empty shell has one too.", "Energies are from the Fermi level, and states are counted down to −12 eV, or −17 for Zr 4d. A shell may have gaps between its marks, so its centre is a mean and needn't be a level. Weight in a distant band can pull a mark far out, and the centre too.", "Densities of states are of both spins, and are converged to about 5%, except beside narrow peaks and in dips. Those at the Fermi level are averaged over about 0.1 eV, so beside a steep edge they take in its tail.", "The rest of the states lies in shells that aren't named, such as most elements' outer s, or in no orbital, as between the atoms. Most metals' empty p shells aren't projected on, so their neighbours' counts and shares take in part of that weight.", "These states are calculated without spin–orbit coupling, which would split Pt 5d."], "structure": {"cell": {"a": 3.306, "c": 10.833}, "sites": [["Zr", "2g", 0, 0, 0.3455], ["Zr", "2h", 0.5, 0.5, 0.1551], ["Pt", "1a", 0, 0, 0], ["Cu", "1d", 0.5, 0.5, 0.5]], "relaxed_in": "r²SCAN", "starting_structure": "a calculated one from the Open Quantum Materials Database"}, "values": {"filled_shells": {"Zr 4d": {"electrons_per_atom": 3.1, "centre_eV": -1.76, "lower_mark_eV": -4.4, "upper_mark_eV": -0.4}, "Pt 5d": {"electrons_per_atom": 8.9, "centre_eV": -4.07, "lower_mark_eV": -5.0, "upper_mark_eV": -2.1}, "Cu 3d": {"electrons_per_atom": 9.7, "centre_eV": -3.29, "lower_mark_eV": -3.7, "upper_mark_eV": -2.4}}, "states_at_the_fermi_level_per_eV_per_atom": 0.6, "mean_states_per_eV_per_atom_in_ranges_from_the_fermi_level": {"−1.5 to 0 eV": 0.98, "−0.3 to 0 eV": 0.6, "0 to 0.3 eV": 0.58, "0 to 1.5 eV": 0.93}, "shares_at_the_fermi_level_percent": {"Zr 4d": 70, "Pt 5d": 8, "Cu 3d": 4, "the rest": 18}, "states_at_the_fermi_level_per_eV_per_atom_of_its_element": {"Zr 4d": 0.64, "Pt 5d": 0.29, "Cu 3d": 0.13}}, "ground_state": {"method": "r²SCAN", "program": "our DFT code", "energy_above_hull_meV_per_atom": 40, "magnetic_order": "none"}, "notes_on_the_results": {"notes": ["Within 1.5 eV of the Fermi level the density of states, per eV and atom and averaged over about 0.1 eV, is highest (1.71) at −0.95 eV. It stays above half of that from −1.23 to −0.43 eV. Within 1.5 eV of the Fermi level it is lowest (0.54) at −1.35 eV.", "The remaining notes are on the crystal's structure and ground state.", "The crystal lies 40 meV per atom above another structure of this formula, one from Alexandria in space group I422."]}, "run_times": {"this_property": ["Our DFT code, r²SCAN single point with density of states (6 atoms, 484 k-points, 2,400-point k-mesh for the density of states): 23 s on 4 vCPUs (AMD EPYC)."]}}